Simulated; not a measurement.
{"formula": "Sb2S3", "space_group": "P2_1/m", "property": "Seebeck coefficient against doping and temperature", "of": {"carriers": "electrons"}, "method": {"name": "Boltzmann equation at a constant relaxation time, on HSE06's bands with spin–orbit coupling, as our own script fitted them to its levels and r²SCAN's", "program": "The DFT code and BoltzTraP2 26.3.1"}, "notes": ["BoltzTraP2 interpolated the bands from 620 k-points that symmetry leaves distinct, and misses further points near the edges by about 7 meV.", "Each mass is that of one parabolic band with as many electrons and the same conductivity or Seebeck coefficient.", "The values without an axis are for grains of all orientations side by side. In so low a symmetry the axes are the conductivity's principal ones, which are found anew at each doping and temperature.", "While one sign of carrier conducts, the coefficient depends on how the relaxation time changes with energy, and not on its length. The second set of values has scattering in proportion to the density of states, which in doped crystals missed measurements by more, nearly always falling short, and sometimes had the wrong sign.", "The highest power factor is sought among the dopings of 10¹⁷ to 10²¹ per cm³ that give the coefficient the carriers' own sign, and leave the Fermi level within 0.5 eV of the gap.", "Doping only moves the Fermi level in the static crystal's bands, which is crude at 10²¹ per cm³. Phonon drag and polarons are left out, and whether the crystal can be so doped or so heated isn't calculated.", "The remaining notes are on the crystal's structure and ground state.", "Without spin–orbit coupling, a narrow gap in r²SCAN+rVV10 of a compound of Sb, Te, Hg or Tl can be too wide as well as too narrow."], "caution": "Some of these results are doubtful; see the notes after them.", "structure": {"cell": {"a": 7.884, "b": 3.828, "c": 8.368, "beta": 93.94}, "sites": [["Sb", "2e", 0.0416, 0.25, 0.199], ["Sb", "2e", 0.597, 0.25, 0.3232], ["S", "2e", 0.1519, 0.25, 0.6528], ["S", "2e", 0.6405, 0.25, 0.6173], ["S", "2e", 0.8145, 0.25, 0.975]], "relaxed_in": "r²SCAN+rVV10", "starting_structure": "a calculated one from the Alexandria database"}, "values": {"net_doping_per_cm3": [1e+18, 1e+19, 1e+20, 1e+21], "seebeck_coefficient_microvolt_per_K": {"300 K": [-490, -295, -124, -35], "600 K": [-588, -390, -203, -68], "900 K": [-646, -449, -256, -98]}, "seebeck_coefficient_with_scattering_by_density_of_states_microvolt_per_K": {"300 K": [-416, -227, -75, -9], "600 K": [-517, -321, -137, -20], "900 K": [-575, -378, -186, -40]}, "seebeck_coefficient_by_axis_microvolt_per_K": {"best conducting": {"300 K": [-488, -294, -125, -32], "600 K": [-587, -390, -202, -61], "900 K": [-642, -445, -252, -88]}, "second": {"300 K": [-485, -291, -118, -35], "600 K": [-579, -382, -194, -69], "900 K": [-641, -444, -252, -104]}, "third": {"300 K": [-514, -318, -140, -47], "600 K": [-615, -418, -229, -90], "900 K": [-676, -479, -286, -120]}}, "conductivity_over_relaxation_time_1e18_per_ohm_m_s": {"300 K": [0.09, 0.89, 8.1, 46], "600 K": [0.073, 0.72, 6.8, 43], "900 K": [0.059, 0.59, 5.6, 40]}, "conductivity_over_relaxation_time_by_axis_1e18_per_ohm_m_s": {"best conducting": {"300 K": [0.15, 1.5, 14, 79], "600 K": [0.13, 1.2, 12, 72], "900 K": [0.1, 1.0, 9.5, 65]}, "second": {"300 K": [0.091, 0.89, 7.9, 38], "600 K": [0.07, 0.69, 6.3, 37], "900 K": [0.055, 0.54, 5.1, 35]}, "third": {"300 K": [0.024, 0.25, 2.5, 21], "600 K": [0.024, 0.24, 2.4, 20], "900 K": [0.022, 0.22, 2.2, 19]}}, "undoped_seebeck_coefficient_microvolt_per_K": {"900 K": -103}, "undoped_seebeck_coefficient_with_scattering_by_density_of_states_microvolt_per_K": {"900 K": -202}, "undoped_seebeck_coefficient_by_axis_microvolt_per_K": {"best conducting": {"900 K": -25}, "second": {"900 K": -158}, "third": {"900 K": -413}}, "undoped_conductivity_over_relaxation_time_1e18_per_ohm_m_s": {"900 K": 0.0024}, "undoped_conductivity_over_relaxation_time_by_axis_1e18_per_ohm_m_s": {"best conducting": {"900 K": 0.0043}, "second": {"900 K": 0.002}, "third": {"900 K": 0.00073}}, "undoped_carriers_of_each_sign_per_cm3": {"900 K": 2.2e+16}, "fermi_level_above_the_conduction_band_bottom_eV": {"300 K": [-0.08, -0.02, 0.07, 0.26], "600 K": [-0.22, -0.1, 0.03, 0.25], "900 K": [-0.4, -0.22, -0.03, 0.23]}, "conductivity_mass_in_electron_masses": {"300 K": [0.31, 0.32, 0.35, 0.62], "600 K": [0.39, 0.39, 0.42, 0.65], "900 K": [0.48, 0.48, 0.5, 0.71]}, "seebeck_mass_in_electron_masses": {"300 K": [0.97, 0.98, 1.0, 1.2], "600 K": [1.0, 1.0, 1.1, 1.2], "900 K": [1.1, 1.1, 1.1, 1.2]}, "highest_power_factor_over_relaxation_time_1e10_W_per_m_K2_s": {"300 K": 13, "600 K": 30, "900 K": 46}, "doping_at_that_power_factor_per_cm3": {"300 K": 8e+19, "600 K": 2e+20, "900 K": 4e+20}, "seebeck_coefficient_at_that_power_factor_microvolt_per_K": {"300 K": -142, "600 K": -154, "900 K": -162}, "gap_of_these_bands_eV": 1.41}, "ground_state": {"method": "r²SCAN+rVV10", "program": "dft", "energy_above_hull_meV_per_atom": 56, "magnetic_order": "none"}, "notes_on_the_results": {"notes": ["The bands are r²SCAN's, corrected by a fit to HSE06's own levels at 57 k-points. Near the edges the fit misses a point that is left out of it by about 12 meV, on average.", "The bands have a gap of 1.41 eV, against a gap of 1.08 eV in r²SCAN with spin–orbit coupling.", "Within 0.3 eV of their bottom, the conduction bands have minima at a point near k = (0.17, 0, 0.25) (2 valleys) and at a point near k = (0.5, 0.25, −0.5) (2 valleys, 0.02 eV higher). Here k is in the reciprocal axes of the conventional cell. Near the valence band's top the fit misses one of HSE06's own levels by 45 meV. Valleys with a barrier of under 15 meV between them count as one.", "The undoped values hang on the gap, and the coefficient above all on the assumption that electrons and holes have the same relaxation time. At 900 K they hold only for a perfect crystal, since a real one's defects can outnumber so few carriers. At 300 and 600 K the gap is too wide for the sums to give them.", "The remaining notes are on the crystal's structure and ground state.", "The crystal lies 56 meV per atom above another structure of this formula, one from the Materials Project in space group Pnma, whose strongest bonds, judged by their lengths, form chains."], "on_the_method": {"known_error": "In our only tests with gaps over 1 eV in r²SCAN, on three oxides and TiCoSb, whose gaps reach 2.2 eV, it fell short of all 14 measured coefficients, typically by a third."}}, "run_times": {"this_property": ["r²SCAN single point, 2 runs (10 atoms): 5 s (36 k-points) and 9 s (150 k-points) on 4 vCPUs (AMD EPYC).", "r²SCAN single point with band energies (10 atoms, 36 k-points, bands at 102 k-points): 8 s on 16 vCPUs (AMD EPYC).", "r²SCAN single point with band energies, 4 runs (10 atoms, 36 k-points): from 6 s (bands at 35 k-points) to 20 s (bands at 69 k-points) on 4 vCPUs (AMD EPYC), summing to 48 s.", "r²SCAN+SOC single point with band energies, 9 runs (10 atoms, 36 k-points): from 13 s (bands at 48 k-points) to 32 s (bands at 130 k-points) on 16 vCPUs (AMD EPYC), summing to 2.9 min.", "Gaussian-process model of a hybrid's correction to the bands, 4 runs: 2 s each on 4 vCPUs (Intel Xeon), summing to 8 s.", "HSE06+SOC single point with band energies, 3 runs (10 atoms, 18 k-points, light settings): from 1.9 min to 2.1 min (both of those: bands at 15 k-points) on 16 vCPUs (AMD EPYC), summing to 6.1 min.", "BoltzTraP2, band interpolation and Boltzmann transport (10 atoms, 9 bands, 620 irreducible k-points): 23 s on 4 vCPUs (Intel Xeon).", "BoltzTraP2, band interpolation and search for valleys (10 atoms, 9 bands, 620 irreducible k-points): 19 s on 4 vCPUs (Intel Xeon).", "Together these used 2.5 vCPU-hours."]}}